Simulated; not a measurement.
{"formula": "Cs3HoF6", "space_group": "C2/m", "property": "band gap", "method": {"name": "HSE06, without phonons or spin–orbit coupling", "program": "our DFT code"}, "notes": ["Real 4f levels can lie within the gap, and absorb light below it.", "Coordinates of k are in the reciprocal axes of the conventional cell.", "The remaining notes are on the crystal's structure and ground state.", "Ho is calculated as trivalent, with its 4f electrons held in the core, so their moment and levels are left out. Its PAW file is pslibrary's, regenerated with an added f projector that was set by agreement with VASP."], "caution": "The crystal's structure or ground state is in some doubt; see the notes after the results.", "values": {"band_gap_eV": 8.14, "gap_type": "indirect", "valence_top_at": "zone-boundary point k = (0, 0, 0.5)", "conduction_bottom_at": "Γ", "least_direct_gap_eV": 8.24, "least_direct_gap_at": "Γ"}, "structure": {"cell": {"a": 11.759, "b": 6.818, "c": 7.072, "beta": 123.67}, "sites": [["Cs", "2a", 0, 0, 0], ["Cs", "4i", 0.2439, 0, 0.7325], ["Ho", "2d", 0, 0.5, 0.5], ["F", "4i", 0.2953, 0, 0.1954], ["F", "8j", 0.0604, 0.2773, 0.3548]], "relaxed_in": "r²SCAN", "starting_structure": "a calculated one from the Alexandria database"}, "ground_state": {"method": "r²SCAN", "program": "our DFT code", "energy_above_hull_meV_per_atom": 0, "band_gap_eV": 6.95, "magnetic_order_without_4f_moments": "none"}, "notes_on_the_results": {"notes": ["The remaining notes are on the crystal's structure and ground state.", "Learned potentials relaxed some other structures of this formula and put them higher, and DFT didn't calculate them, so one may still be lower."], "on_the_method": {"known_error": "In our tests on 19 halides to which it gave over 6 eV, HSE06 was 2 eV narrower than the measured gap on average."}}, "run_times": {"this_property": ["Our DFT code, HSE06 single point with band energies (10 atoms, 3×3×3 k-mesh, bands at 6 k-points): 33 s on 16 vCPUs (AMD EPYC)."]}}